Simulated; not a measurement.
{"formula": "Ta2MoS6", "space_group": "C2/m", "property": "plasma frequency and Fermi velocity", "method": {"name": "r²SCAN+rVV10", "program": "The DFT code and BoltzTraP2 26.3.1", "known_error": "In our tests on 28 metals, its plasma frequencies missed the measured ones by 13% in the median and were mostly too high, most of all in the magnets Fe and FeSn, at 1.7 and 2.6 times the measured."}, "notes": ["BoltzTraP2 interpolated the bands from 14930 irreducible k-points. The sums over the Fermi surface are at 300 K, without spin–orbit coupling. The plasma frequency is Drude's, unscreened. All electrons are taken to have one mean free path λ, which isn't calculated. Correlations that make electrons heavier are left out."], "structure": {"cell": {"a": 15.617, "b": 3.367, "c": 7.124, "beta": 109.67}, "sites": [["Ta", "4i", 0.35, 0, 0.7008], ["Mo", "2a", 0, 0, 0], ["S", "4i", 0.1681, 0, 0.0736], ["S", "4i", 0.1722, 0, 0.5663], ["S", "4i", 0.4925, 0, 0.2463]], "relaxed_in": "r²SCAN+rVV10", "starting_structure": "a calculated one from the Alexandria database"}, "values": {"plasma_frequency_eV": 1.55, "rms_fermi_velocity_1e5_m_per_s": 2.66, "resistivity_times_mean_free_path_1e-16_ohm_m2": 58.7, "lowest_plasma_frequency_eV": 0.87, "highest_plasma_frequency_eV": 2.31, "resistivity_times_mean_free_path_along_best_axis_1e-16_ohm_m2": 28.4, "resistivity_times_mean_free_path_along_worst_axis_1e-16_ohm_m2": 157}, "ground_state": {"method": "r²SCAN+rVV10", "program": "dft", "energy_above_hull_meV_per_atom": 63, "magnetic_order": "none"}, "notes_on_the_results": {"notes": ["The plasma frequency is 2.31 eV along b, 1.06 at 11° from the normal to the ab plane and 0.87 at 11° from a, with a root mean square of 1.55. On their own k-mesh, these sums have 0.25 states per eV and atom at the Fermi level.", "The resistivity times λ is 28.4 × 10⁻¹⁶ Ω m² along b, 106 at 13° from the normal to the ab plane and 157 at 13° from a, with a harmonic mean of 58.7.", "The remaining notes are on the crystal's structure and ground state.", "Another structure of this formula, one from the Materials Project in space group Cm, lies 47 meV per atom below the crystal."]}, "run_times": {"this_property": ["r²SCAN+rVV10 single point with band energies, 22 runs (9 atoms, 288 k-points): from 8 s (bands at 320 k-points) to 61 s (bands at 1,867 k-points) on 16 vCPUs, summing to 7.5 min.", "BoltzTraP2, band interpolation and Boltzmann transport, 4 runs (9 atoms, 4 bands): from 2 s (128 irreducible k-points) to 21 s (2,360 irreducible k-points) on 4 vCPUs, summing to 29 s.", "BoltzTraP2, band interpolation and Boltzmann transport, 2 runs (9 atoms, 4 bands): 1.9 min (7,192 irreducible k-points) and 13 min (14,930 irreducible k-points) on 32 vCPUs.", "Together these used 10 vCPU-hours."]}}